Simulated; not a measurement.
{"formula": "Cs6Au3HBr2", "space_group": "C2/m", "property": "orbital make-up of the electronic states", "method": {"name": "r²SCAN+rVV10, with Löwdin's projections of the states", "program": "our DFT code", "known_error": "In our tests on 61 crystals, our DFT code and VASP agreed within 0.05 eV on a centre and 1 point on a share nine times in ten, but another choice of orbitals often changes a share by 10 to 60% of itself, and typically moves a centre by 0.1 eV, or by 0.3 for an early metal's d and 0.7 for a metal's p."}, "notes": ["Our DFT code projects the states on free atoms' orbitals, made orthogonal by Löwdin's method, and our own script averages over energy, so counts and shares are approximate.", "A shell's centre is the mean energy of the middle 80% of its filled states, over all its element's atoms, and its marks are the means around their 10% and 90% points. Its count includes its share of the bonds, so a formally empty shell has one too.", "Energies are from the valence-band top, and states are counted down to −12 eV, or −17 for Cs 5p and Br 4p. A shell may have gaps between its marks, so its centre is a mean and needn't be a level. Weight in a distant band can pull a mark far out, and the centre too.", "The shares of the highest filled and the lowest empty state are means over any states that are degenerate with them. Those within 0.3 eV can differ, since a flatter band nearby can outweigh that state.", "The empty d shell of Cs isn't projected on, so the other atoms' shares take in part of that weight.", "These states are calculated without spin–orbit coupling, which would split Au 5d, Br 4p and Cs 5p.", "The remaining notes are on the crystal's structure and ground state.", "In our tests on compounds of Rh, Ir, Pd, Pt or Au with oxygen or a halogen, the gap in r²SCAN+rVV10 was typically 30 to 50% narrower than HSE06's, which may itself be too wide."], "caution": "Some of these results are doubtful; see the notes after them.", "values": {"filled_shells": {"Cs 5p": {"electrons_per_atom": 6.0, "centre_eV": -8.07, "lower_mark_eV": -8.3, "upper_mark_eV": -7.9}, "Au 5d": {"electrons_per_atom": 10.0, "centre_eV": -1.78, "lower_mark_eV": -1.9, "upper_mark_eV": -1.7}, "H 1s": {"electrons_per_atom": 1.6, "centre_eV": -0.1, "lower_mark_eV": -0.4, "upper_mark_eV": 0.0}, "Br 4p": {"electrons_per_atom": 5.8, "centre_eV": -2.2, "lower_mark_eV": -2.3, "upper_mark_eV": -2.0}}, "shares_within_0.3_eV_of_the_valence_band_top_percent": {"H 1s": 75, "Au 5d": 1, "the rest": 24}, "shares_within_0.3_eV_of_the_conduction_band_bottom_percent": {"Br 4p": 2, "H 1s": 1, "the rest": 97}, "shares_of_the_highest_filled_state_percent": {"H 1s": 81, "the rest": 19}, "shares_of_the_lowest_empty_state_percent": {"Br 4p": 5, "the rest": 95}}, "structure": {"cell": {"a": 8.616, "b": 14.857, "c": 8.705, "beta": 109.28}, "sites": [["Cs", "4i", 0.27, 0, 0.7464], ["Cs", "8j", 0.2334, 0.3442, 0.7365], ["Au", "2a", 0, 0, 0], ["Au", "4g", 0, 0.3218, 0], ["H", "2d", 0, 0.5, 0.5], ["Br", "4h", 0, 0.164, 0.5]], "relaxed_in": "r²SCAN+rVV10", "starting_structure": "a calculated one from the Alexandria database"}, "ground_state": {"method": "r²SCAN+rVV10", "program": "our DFT code", "energy_above_hull_meV_per_atom": 82, "magnetic_order": "none"}, "notes_on_the_results": {"notes": ["The highest energy at which Cs 5p holds most of the states is −7.89 eV, and the next band begins 5.50 eV above that.", "The rest of the states lies in shells that aren't named, such as most elements' outer s, or in no orbital, as between the atoms. At the conduction-band bottom it is so large that the named shells are a poor description. Most metals' empty p shells aren't projected on, so their neighbours' counts and shares take in part of that weight."]}, "run_times": {"this_property": ["Our DFT code, r²SCAN+rVV10 single point with density of states (12 atoms, 48 k-points, 448-point k-mesh for the density of states): 59 s on 16 vCPUs (Intel Xeon)."]}}